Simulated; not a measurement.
{"formula": "K2Pt(SH)6", "space_group": "P-3", "property": "relaxed structure and formation energy", "method": {"name": "r²SCAN+rVV10", "program": "dft", "known_error": "On layered crystals in our tests, it missed measured formation enthalpies by 0.08 eV per atom and volumes by 1.9% on average. Its competing phases and elements may have used any of our builds. Put on one zero, their energies agreed within 0.13 meV per atom in nine of ten, but about one magnetic run in fifty ended in another state."}, "notes": ["The values with spin–orbit coupling rest on a further run, with no atom moved. All the others leave it out.", "The hull is built from a list of measured and predicted phases of these elements, in the same method. Most of those were relaxed by a learned potential and then loosely by DFT, which in a few left the potential's cell as it was.", "In our tests the cohesive energies of 22 transition metals missed by 0.4 eV per atom on average, and a compound carries its elements' errors in proportion.", "The formation energy leaves out zero-point energy, which matters with so much hydrogen.", "The formation energy is relative to bcc K, fcc Pt, H₂ molecules and orthorhombic S₈.", "Our list of phases has no other structure of this formula, so none was compared.", "The gap in r²SCAN+rVV10 is typically 20 to 30% too narrow, by our tests."], "caution": "Some of these results are doubtful; see the notes after them.", "structure": {"cell": {"a": 7.312, "c": 5.954}, "sites": [["K", "2d", "1/3", "2/3", 0.1799], ["Pt", "1a", 0, 0, 0], ["H", "6g", 0.0815, 0.2846, 0.6132], ["S", "6g", 0.0986, 0.7874, 0.7858]], "relaxed_in": "r²SCAN+rVV10", "before_relaxation": {"source": "a calculated one, made by putting other elements into a structure from the Materials Project or the Crystallography Open Database and relaxing it with the learned potential PET-OMat", "space_group": "P-3", "cell": {"a": 7.813, "c": 6.172}, "sites": [["K", "2d", "1/3", "2/3", 0.0985], ["Pt", "1a", 0, 0, 0], ["H", "6g", 0.1195, 0.276, 0.6228], ["S", "6g", 0.0452, 0.7675, 0.7904]]}}, "values": {"formation_energy_eV_per_atom": -0.518, "energy_above_hull_meV_per_atom": 9, "cohesive_energy_eV_per_atom": 3.21, "band_gap_eV": 2.21, "gap_is_direct": false, "least_direct_gap_eV": 2.26, "density_g_per_cm3": 2.84, "volume_Å3_per_atom": 18.38, "magnetic_order": "none", "formation_energy_with_spin_orbit_eV_per_atom": -0.519, "band_gap_with_spin_orbit_eV": 2.21, "least_direct_gap_with_spin_orbit_eV": 2.26, "dimensions_of_bonding": 2, "is_polar": false, "nearest_neighbours_Å": {"H–S": 1.35, "Pt–S": 2.38, "K–S": 3.25}, "neighbours": {"K": "6 S (3 at 3.25 and 3 at 3.28 Å)", "Pt": "6 S at 2.38 Å [PtS₆ octahedron, angles 86 to 94°]", "H": "1 S at 1.35 Å, facing 1 S at 2.64 Å (S–H···S 164°)", "S": "1 H at 1.35 Å, 1 Pt at 2.38 Å and 2 K at 3.25 and 3.28 Å"}, "lowest_mixture_of_other_formulas": [{"formula": "H2S", "space_group": "Pbcm", "share_of_atoms": 0.4, "formation_energy_eV_per_atom": -0.175, "structure_is_from": "the Materials Project"}, {"formula": "KSH", "space_group": "P2_1/m", "share_of_atoms": 0.4, "formation_energy_eV_per_atom": -0.92, "structure_is_from": "the Materials Project"}, {"formula": "PtS2", "space_group": "P-3m1", "share_of_atoms": 0.2, "formation_energy_eV_per_atom": -0.444, "structure_is_from": "the Materials Project"}], "energy_above_that_mixture_meV_per_atom": 9}, "notes_on_the_results": {"notes": ["DFT reaches this structure both by itself and after a learned potential has taken the relaxation's first steps. No distortion of lower symmetry was looked for, except any that an order of spins or orbitals brings, so the crystal may be unstable against one.", "The crystal's relaxation moved far from the starting structure.", "The strongest bonds, judged by their lengths, form layers, and the shortest contact between those is H–H at 2.29 Å. Between atoms other than H it is S–S at 3.96 Å.", "No moments survive from a start with parallel spins.", "The band gap is indirect, from a point near k = (0.32, 0.31, 0.44) to L. At their nearest, the two edges' k-points lie 0.27 Å⁻¹ apart. The least direct gap lies at L. Here k is in the reciprocal axes of the conventional cell."]}, "run_times": {"relaxation_and_ground_state": ["The learned potential PET-MAD, first guess at the structure, which DFT may not use (15 atoms): 12 s on 4 vCPUs (Intel Xeon).", "r²SCAN+rVV10 single point, 3 runs (15 atoms, 36 k-points): from 7 s (spin-polarised) to 10 s on 4 vCPUs, summing to 25 s.", "r²SCAN+rVV10 relaxation, 4 runs (15 atoms): from 5 s (175 k-points, 2 steps) to 22 s (36 k-points, 9 steps) on 16 vCPUs, summing to 42 s.", "r²SCAN+rVV10 single point with band energies, 3 runs (15 atoms, 4×4×4 k-mesh): from 5 s (bands at 78 k-points) to 7 s (bands at 70 k-points) on 16 vCPUs, summing to 17 s.", "r²SCAN+rVV10+SOC single point with band energies (15 atoms, 36 k-points, bands at 11 k-points): 6 s on 16 vCPUs (AMD EPYC).", "Together these used 20 vCPU-minutes."]}}